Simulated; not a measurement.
{"formula": "KSH", "space_group": "P2_1/m", "property": "orbital make-up of the electronic states", "method": {"name": "r²SCAN, with Löwdin's projections of the states", "program": "our DFT code", "known_error": "In our tests on 61 crystals, our DFT code and VASP agreed within 0.05 eV on a centre and 1 point on a share nine times in ten, but another choice of orbitals often changes a share by 10 to 60% of itself, and typically moves a centre by 0.1 eV, or by 0.3 for an early metal's d and 0.7 for a metal's p."}, "notes": ["Our DFT code projects the states on free atoms' orbitals, made orthogonal by Löwdin's method, and our own script averages over energy, so counts and shares are approximate.", "A shell's centre is the mean energy of the middle 80% of its filled states, over all its element's atoms, and its marks are the means around their 10% and 90% points. Its count includes its share of the bonds, so a formally empty shell has one too.", "Energies are from the valence-band top, and states are counted down to −12 eV, or −17 for K 3p and S 3p. A shell may have gaps between its marks, so its centre is a mean and needn't be a level. Weight in a distant band can pull a mark far out, and the centre too.", "The shares of the highest filled and the lowest empty state are means over any states that are degenerate with them. Those within 0.3 eV can differ, since a flatter band nearby can outweigh that state.", "The remaining notes are on the crystal's structure and ground state.", "The gap in r²SCAN is typically 20 to 30% too narrow, by our tests."], "caution": "Some of these results are doubtful; see the notes after them.", "structure": {"cell": {"a": 4.363, "b": 4.921, "c": 6.588, "beta": 100.96}, "sites": [["K", "2e", 0.2351, 0.25, 0.2622], ["H", "2e", 0.5276, 0.25, 0.8962], ["S", "2e", 0.2578, 0.25, 0.7578]], "relaxed_in": "r²SCAN", "starting_structure": "a calculated one from the Materials Project"}, "values": {"filled_shells": {"K 3p": {"electrons_per_atom": 6.0, "centre_eV": -12.62, "lower_mark_eV": -12.8, "upper_mark_eV": -12.3}, "H 1s": {"electrons_per_atom": 0.8, "centre_eV": -6.81, "lower_mark_eV": -11.8, "upper_mark_eV": -3.9}, "S 3p": {"electrons_per_atom": 5.0, "centre_eV": -1.23, "lower_mark_eV": -4.1, "upper_mark_eV": -0.3}}, "shares_within_0.3_eV_of_the_valence_band_top_percent": {"S 3p": 98, "the rest": 2}, "shares_within_0.3_eV_of_the_conduction_band_bottom_percent": {"H 1s": 7, "S 3p": 6, "the rest": 87}, "shares_of_the_highest_filled_state_percent": {"S 3p": 99, "the rest": 1}, "shares_of_the_lowest_empty_state_percent": {"H 1s": 5, "S 3p": 3, "the rest": 91}}, "ground_state": {"method": "r²SCAN", "program": "our DFT code", "energy_above_hull_meV_per_atom": 0, "magnetic_order": "none"}, "notes_on_the_results": {"notes": ["The highest energy at which K 3p holds most of the states is −12.49 eV, and the next band begins 0.35 eV above that.", "The rest of the states lies in shells that aren't named, such as most elements' outer s, or in no orbital, as between the atoms. At the conduction-band bottom it is so large that the named shells are a poor description. Most metals' empty p shells aren't projected on, so their neighbours' counts and shares take in part of that weight."]}, "run_times": {"this_property": ["Our DFT code, r²SCAN single point with density of states (6 atoms, 120 k-points, 1,287-point k-mesh for the density of states): 6 s on 16 vCPUs (AMD EPYC)."]}}